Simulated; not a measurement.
{"formula": "LiBC2O4F2", "space_group": "Cmcm", "property": "elastic stiffness", "method": {"name": "r²SCAN, from the stresses under strains of about 1% with the atoms relaxed, at 0 K", "program": "dft", "known_error": "In our tests of r²SCAN on semiconductors and insulators without moments, the bulk modulus was typically 6% from the measured one (167 crystals), and the shear modulus 4%, mostly too high (57)."}, "notes": ["The constants are the independent ones, in Voigt's notation, with x along a and y in the plane of a and b.", "The first three moduli are a polycrystal's, as Hill's means of Reuss's and Voigt's bounds, and they give the sound speeds and the Debye temperature. The hydrostatic bulk modulus is a single crystal's, in the limit of zero pressure. The minimum conductivity is Cahill's estimate of what vibrations alone would carry in the same solid fully disordered, at high temperature, and isn't the crystal's.", "An elastically stable crystal can still have unstable vibrations.", "The remaining notes are on the crystal's structure and ground state.", "The gap in r²SCAN is typically 20 to 30% too narrow, by our tests."], "caution": "Some of these results are doubtful; see the notes after them.", "structure": {"cell": {"a": 6.287, "b": 11.427, "c": 6.286}, "sites": [["Li", "4c", 0, 0.0303, 0.25], ["B", "4c", 0, 0.5988, 0.25], ["C", "8f", 0, 0.2117, 0.6286], ["O", "8f", 0, 0.1224, 0.5241], ["O", "8f", 0, 0.3191, 0.5613], ["F", "8g", 0.1803, 0.5309, 0.25]], "relaxed_in": "r²SCAN", "starting_structure": "a calculated one from the Materials Project"}, "values": {"bulk_modulus_GPa": 18.3, "shear_modulus_GPa": 10.9, "young_modulus_GPa": 27.3, "poisson_ratio": 0.25, "elastically_stable": true, "elastic_constants_GPa": {"C11": 52.7, "C12": 6.5, "C13": 9.1, "C22": 49.2, "C23": -0.6, "C33": 36.5, "C44": 16.8, "C55": 10.1, "C66": 2.6}, "density_g_per_cm3": 2.11, "hydrostatic_bulk_modulus_GPa": 17.9, "bulk_modulus_bounds_GPa": [17.9, 18.7], "shear_modulus_bounds_GPa": [7.7, 14.1], "universal_anisotropy_index": 4.2, "bulk_over_shear_modulus": 1.68, "young_moduli_along_x_y_z_GPa": [49.5, 48.3, 34.9], "linear_compressibilities_along_x_y_z_per_TPa": [12.4, 19.0, 24.6], "longitudinal_sound_speed_km_per_s": 3.94, "transverse_sound_speed_km_per_s": 2.27, "mean_sound_speed_km_per_s": 2.52, "debye_temperature_K": 335, "minimum_lattice_thermal_conductivity_W_per_m_K": 0.94}, "ground_state": {"method": "r²SCAN", "program": "dft", "energy_above_hull_meV_per_atom": 82, "magnetic_order": "none"}, "notes_on_the_results": {"notes": ["The crystal is so anisotropic that its polycrystal's shear modulus, and what follows from that, is only a rough guide."]}, "run_times": {"this_property": ["r²SCAN relaxation in a fixed cell for the elastic constants, 7 runs (20 atoms, 96 k-points): from 4 s (1 step) to 18 s (8 steps) on 16 vCPUs (AMD EPYC), summing to 93 s."]}}